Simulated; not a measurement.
{"material": "amorphous Si₆₁B₃₉ oxide", "family": "silicate glasses and oxynitrides", "design": {"base": "Si", "second": "B", "second_percent": 39, "third": null, "third_percent": 0, "fourth": null, "fourth_percent": 0, "nitrogen": 0}, "nominal_atomic_percent": {"B": 13.9, "O": 64.35, "Si": 21.75}, "method": "One cell of this glass, which learned potentials quenched from the melt and DFT then relaxed. One cell's values scatter about the glass's. Springs kept the hot anions from pairing. So fast a quench leaves more disorder than a real glass has, and the composition may really crystallise or unmix. VASP then calculated the cells in r²SCAN+rVV10 at one k-point, without spin. A cell counts as relaxed if no force is over 0.15 eV/Å. A learned potential proposes how the ions follow a strain or a field, and directions in which it slides are pinned. That can leave one cell's modulus a fifth too high. The moduli are Voigt's averages, an upper bound. Neighbours are counted within 1.32 times the cation's usual distance to its three nearest anions, and their means are over the cations. The mean bond length averages each kind of bond's median. The formation energy is from the elements' crystals and molecules, whose runs had their own cutoff and k-meshes, with no correction. The electrons' responses are plain r²SCAN's. The spectrum is of independent electrons on a finer mesh, with the empty bands raised by HSE06's shift. Tauc's line is fitted where α is 30,000 to 200,000 per cm, and no gap is given where it ends well below the cells' lowest transitions. The index is at 633 nm, from ε∞ in a finite field, with that spectrum's dispersion.", "check_against_measurements": {"summary": "Against measurements on dense films and bulk glasses of oxides and oxynitrides, this method's mean error, and its root-mean-square error in a change, were: density 1% low and 5% (45 cases); Young's modulus 18% low and 21% (29 cases); index 1% high and 3% (34 cases); dielectric constant κ 3% low and 37% (76 cases); Tauc gap 13% low and 23% (31 cases, and 1 with no value). Over amorphous materials of all sorts, they were 1% high and 2% for 50 bond lengths, and 1% high and 13% for 53 coordination numbers. No formation energy or thermal conductivity was compared.", "properties": {"density": {"bar": "met", "least_change_taken_as_resolved": "12%"}, "Young's modulus": {"bar": "missed, with an error in a change of 21% (23% among films), against a bar of 11% and 64% for predicting no change", "least_change_taken_as_resolved": "26%"}, "refractive index": {"bar": "missed, with an error in a change of 4.1% among films, against a bar of 3.5% and 19% for predicting no change", "least_change_taken_as_resolved": "7%"}, "dielectric constant κ": {"bar": "missed, with an error in a change of 37% (45% among films), against a bar of 15% and 90% for predicting no change", "least_change_taken_as_resolved": "57%"}, "Tauc gap": {"bar": "missed, with an error in a change of 23%, against a bar of 9% and 39% for predicting no change", "least_change_taken_as_resolved": "26%"}, "mean bond length": {"bar": "missed, with an error in a change of 2.7% among films, against a bar of 2% and 22% for predicting no change", "least_change_taken_as_resolved": "4%"}, "mean coordination number": {"bar": "missed, with an error in a change of 13% (15% among films), against a bar of 10% and 69% for predicting no change", "least_change_taken_as_resolved": "17%"}}}, "atoms_in_the_cell": {"B": 14, "O": 65, "Si": 22}, "density_g_per_cm3": 2.139, "youngs_modulus_gpa": 47.185, "mean_coordination": 3.611, "mean_bond_length_angstrom": 1.537, "formation_energy_ev_per_atom": -2.822, "static_dielectric_constant": 3.714, "refractive_index": 1.471, "tauc_gap_ev": 8.466, "bulk_modulus_gpa": 31.201, "shear_modulus_gpa": 18.905, "electronic_dielectric_constant": 2.142, "hse06_gap_between_levels_at_gamma_ev": 7.41, "failures": [], "structure_from_the_learned_potential": {"cubic_cell_side_angstrom": 11.188, "positions_angstrom": {"B": [[7.569, 3.603, 5.9], [3.473, 7.371, 8.756], [10.561, 10.95, 5.767], [2.509, 4.247, 2.04], [2.204, 8.169, 6.546], [9.508, 6.886, 7.843], [7.475, 0.165, 5.815], [2.061, 4.368, 10.406], [3.587, 2.106, 2.016], [5.26, 1.284, 0.22], [6.789, 10.381, 0.562], [4.747, 5.328, 8.053], [0.128, 1.943, 6.796], [7.39, 1.297, 3.677]], "O": [[6.264, 9.116, 0.73], [4.763, 5.52, 6.711], [1.464, 5.201, 0.121], [10.382, 6.229, 1.325], [4.362, 6.343, 8.885], [9.995, 6.364, 6.699], [8.095, 10.652, 0.878], [4.329, 1.291, 1.22], [10.72, 10.983, 0.609], [9.193, 3.766, 9.349], [10.382, 3.36, 3.341], [1.249, 1.739, 7.538], [8.402, 4.849, 2.477], [10.219, 7.585, 4.413], [3.045, 8.437, 1.307], [2.854, 0.732, 5.363], [3.714, 3.343, 5.618], [9.276, 1.351, 8.519], [0.276, 5.242, 4.931], [1.413, 4.685, 2.714], [7.892, 3.279, 7.178], [1.333, 3.698, 9.452], [2.934, 9.956, 3.51], [1.451, 2.827, 4.541], [1.13, 7.58, 5.937], [2.758, 7.539, 7.614], [10.531, 3.041, 7.061], [7.669, 1.282, 5.037], [4.941, 10.379, 5.002], [7.35, 0.302, 7.155], [3.284, 7.275, 3.543], [5.412, 2.365, 10.566], [8.519, 10.045, 9.041], [6.287, 8.801, 3.293], [6.261, 3.618, 5.549], [0.938, 8.487, 2.937], [10.997, 1.049, 5.812], [10.582, 5.886, 9.953], [3.805, 2.04, 3.366], [8.508, 6.207, 8.515], [7.913, 2.317, 2.946], [11.111, 10.14, 9.346], [3.265, 8.15, 9.857], [3.603, 5.042, 1.964], [9.735, 10.5, 6.768], [10.052, 8.022, 8.357], [9.737, 9.394, 2.489], [8.254, 5.486, 11.12], [0.951, 7.711, 11.082], [6.04, 0.193, 0.027], [4.902, 5.335, 4.16], [6.599, 0.295, 3.166], [7.437, 10.126, 5.218], [3.358, 2.082, 8.995], [5.111, 4.105, 8.572], [9.578, 8.751, 11.016], [2.599, 2.944, 1.562], [10.913, 10.162, 4.704], [1.947, 10.16, 10.971], [5.409, 6.815, 1.954], [8.515, 3.974, 4.99], [7.953, 7.332, 1.785], [2.718, 9.361, 6.095], [3.406, 4.208, 10.501], [1.044, 1.238, 10.118]], "Si": [[8.758, 5.986, 1.398], [3.326, 10.41, 5.018], [9.53, 9.928, 0.985], [0.608, 10.96, 10.573], [8.737, 11.153, 7.901], [4.29, 6.148, 2.913], [9.078, 5.314, 9.748], [6.262, 10.162, 4.105], [0.242, 6.272, 0.075], [2.542, 8.541, 2.839], [0.555, 4.022, 3.907], [2.943, 2.226, 4.738], [10.745, 8.923, 3.663], [11.034, 6.686, 5.501], [1.741, 2.178, 9.007], [4.357, 3.185, 9.669], [9.213, 2.894, 8.003], [8.789, 3.619, 3.441], [2.317, 8.593, 11.069], [9.818, 9.16, 9.458], [6.488, 8.005, 1.898], [4.9, 4.446, 5.503]]}}, "structure_relaxed_by_dft": {"cubic_cell_side_angstrom": 11.199, "positions_angstrom": {"B": [[7.575, 3.602, 5.906], [3.473, 7.382, 8.765], [10.575, 10.948, 5.772], [2.501, 4.253, 2.028], [2.198, 8.174, 6.553], [9.513, 6.896, 7.849], [7.477, 0.167, 5.823], [2.069, 4.377, 10.418], [3.587, 2.109, 2.015], [5.272, 1.285, 0.225], [6.797, 10.386, 0.557], [4.755, 5.336, 8.059], [0.143, 1.944, 6.79], [7.397, 1.307, 3.681]], "O": [[6.276, 9.114, 0.718], [4.767, 5.517, 6.711], [1.467, 5.204, 0.132], [10.397, 6.242, 1.332], [4.374, 6.359, 8.884], [10.008, 6.377, 6.707], [8.104, 10.655, 0.885], [4.353, 1.298, 1.238], [10.737, 10.989, 0.604], [9.232, 3.774, 9.349], [10.391, 3.357, 3.351], [1.267, 1.765, 7.539], [8.423, 4.865, 2.488], [10.223, 7.581, 4.408], [3.053, 8.457, 1.313], [2.849, 0.726, 5.375], [3.721, 3.332, 5.631], [9.286, 1.352, 8.521], [0.278, 5.247, 4.938], [1.405, 4.668, 2.718], [7.905, 3.281, 7.185], [1.338, 3.706, 9.465], [2.931, 9.967, 3.516], [1.442, 2.836, 4.58], [1.126, 7.585, 5.934], [2.741, 7.559, 7.634], [10.537, 3.032, 7.046], [7.68, 1.286, 5.046], [4.941, 10.388, 5.001], [7.348, 0.296, 7.165], [3.291, 7.285, 3.547], [5.423, 2.373, 10.586], [8.527, 10.063, 9.056], [6.295, 8.822, 3.281], [6.264, 3.615, 5.557], [0.94, 8.485, 2.944], [11.036, 1.027, 5.824], [10.599, 5.908, 9.971], [3.771, 2.046, 3.372], [8.522, 6.207, 8.53], [7.92, 2.329, 2.952], [11.123, 10.145, 9.354], [3.265, 8.156, 9.871], [3.584, 5.067, 1.955], [9.729, 10.518, 6.768], [10.044, 8.035, 8.369], [9.752, 9.404, 2.491], [8.278, 5.489, 11.134], [0.959, 7.723, 11.107], [6.045, 0.19, 0.031], [4.887, 5.318, 4.156], [6.604, 0.304, 3.173], [7.438, 10.139, 5.22], [3.367, 2.092, 9.02], [5.121, 4.112, 8.579], [9.592, 8.76, 11.027], [2.614, 2.956, 1.54], [10.926, 10.149, 4.717], [1.953, 10.174, 10.977], [5.419, 6.817, 1.966], [8.513, 3.986, 4.99], [7.964, 7.341, 1.788], [2.713, 9.367, 6.096], [3.418, 4.226, 10.505], [1.041, 1.239, 10.114]], "Si": [[8.772, 5.996, 1.403], [3.324, 10.417, 5.026], [9.542, 9.938, 0.987], [0.612, 10.972, 10.577], [8.738, 11.167, 7.91], [4.29, 6.151, 2.914], [9.101, 5.318, 9.76], [6.263, 10.176, 4.105], [0.251, 6.284, 0.085], [2.544, 8.55, 2.843], [0.55, 4.022, 3.921], [2.933, 2.224, 4.755], [10.754, 8.923, 3.665], [11.041, 6.691, 5.504], [1.749, 2.188, 9.016], [4.374, 3.195, 9.683], [9.231, 2.896, 8.005], [8.8, 3.628, 3.445], [2.325, 8.607, 11.083], [9.824, 9.173, 9.468], [6.495, 8.01, 1.894], [4.902, 4.438, 5.505]]}}, "run_times": ["melt and quench on the learned potential PET-MAD-S 1.6 (with VASP's single points, to correct its pressure), 6 runs (101 atoms): 6,829 to 8,253 s each on 4 vCPUs (AMD EPYC).", "r²SCAN+rVV10 relaxation in VASP, 6 runs (101 atoms): 195 to 372 s each on 16 vCPUs (AMD EPYC, Intel Xeon).", "r²SCAN response to a field in VASP, 4 runs (101 atoms): 624 to 1,955 s each on 16 vCPUs (AMD EPYC, Intel Xeon).", "r²SCAN response to a field in VASP (again, by damped steps, as the Born charges had missed their sum rule), 3 runs (101 atoms): 1,307 to 2,708 s each on 16 vCPUs (AMD EPYC).", "r²SCAN+rVV10 force constants in VASP, 4 runs (101 atoms): 436 to 773 s each on 16 vCPUs (AMD EPYC, Intel Xeon).", "r²SCAN+rVV10 elastic constants in VASP, 6 runs (101 atoms): 691 to 1,193 s each on 16 vCPUs (AMD EPYC).", "HSE06 levels in VASP, 4 runs (101 atoms): 136 to 221 s each on 16 vCPUs (AMD EPYC).", "r²SCAN optical spectrum in VASP, 4 runs (101 atoms): 351 to 750 s each on 16 vCPUs (AMD EPYC, Intel Xeon)."]}